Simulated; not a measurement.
{"step": "TaNCl4* + H* → TaNCl3* + HCl*", "face": "ε-TaN(10-11)", "about": "Part of a network of reactions for the thermal atomic layer deposition of TaN on itself. The slab was cut from the crystal at rev-vdW-DF2's lattice (a = 5.210, c = 2.913 Å), and is 9.2 Å thick, with its lowest 58% of atoms held and N outermost. In rev-vdW-DF2 it had the lowest surface energy of 12 endings with the film's own formula, of 4 low-index faces that aren't polar, each in its smallest cell. In rev-vdW-DF2's tests of this slab with Cl, CO and an adatom, a finer k-mesh than the energies' moved an energy of adsorption by up to 0.02 eV (0.7%), a wider cell (where the site was the same) by 0.006 eV (0.3%), and more held layers by 0.03 eV (1.1%), where the percentages are of those energies' mean size. Vibrations are taken on a rigid slab, so by the reduced mass the stretch of a bond to one of its N, other than H's, can be a quarter or more too low. The film is taken to be this form of the crystal, though it may grow in another, or be amorphous.", "method": "Plane-wave PAW DFT in our DFT code. rev-vdW-DF2 made the structures and vibrations, from starts that learned potentials proposed, and r²SCAN+rVV10, optB88-vdW and RPBE are single points on those structures. optB88-vdW is close kin to rev-vdW-DF2, so their agreement shows little, and RPBE has no dispersion, so it binds large fragments too weakly. A star marks what is adsorbed. Each fragment is alone in its cell on a clean face, where a film that grows is crowded and rough. Energies are electronic, with no zero-point energy unless they say so. The slab is Ta48N48, with its lowest 56 atoms held, in a cell of 1.12 nm² by 25 Å, with a dipole correction. Its k-mesh is 2×2 shifted for structures and 3×3 shifted for energies, which are extrapolated from a Gaussian smearing of 0.2 eV. Each energy had a search for lower electronic states. rev-vdW-DF2's also tested for a magnet, and the other methods have spin only where it found one. Reactants and products are each at their lowest found, and apart, from runs that aren't among those timed here.", "search": "The learned potential PET-MAD began 36 scans and 80 guesses with the bonds half made, and refined the lowest.", "known_errors": ["Against 9 binding energies of H, O and small molecules on Ru, Rh and Ir, derived from measurements, the mean absolute error was 0.33 eV (29% of the mean size) in rev-vdW-DF2, 0.49 (43%) in r²SCAN+rVV10, 0.33 (29%) in optB88-vdW and 0.29 (25%) in RPBE. In rev-vdW-DF2, all of them were too strong. RPBE's error is mostly that of NH₃ and two alkanes, which it binds too weakly or not at all. In rev-vdW-DF2, 7 differences between them of over 0.2 eV (0.61 on average) were 25% off, and 100% had the right sign. So rev-vdW-DF2 missed our pass mark (0.2 eV and 25%, with differences under 50% off and 85% right in sign). Trends between faces are barely tested. No measured case had a halogen, a precursor or a large ligand, or was on Mo or a compound.", "In all 26 whole reactions that were checked against tabulated enthalpies (of metal halides, carbonyls and RuO₄), all four methods put the way from the gaseous precursor to the film too far uphill, by a mean 1.6 to 1.9 eV a molecule (47% to 57% of the mean size). Their spread doesn't show this error, and how it's shared among the steps is unknown.", "A random 162 steps were searched again on PET-MAD alone, about three times as hard and from another seed. In rev-vdW-DF2 its top was over 0.1 eV lower (about 14% of a typical barrier) in 24, and that much higher in 11. Only 10 of the lower ones were converged saddles that lead to the products, and those were at most 0.5 eV lower.", "As a test of the program alone, VASP made r²SCAN+rVV10 single points on the same structures for 1099 steps of smaller fragments without spin. Its barriers differed from our DFT code's by a mean 0.004 eV (0.6% of their mean size), and by at most 0.03."], "outcome": "Its barrier is unknown, which doesn't show that the step is slow. The search with the potential found no path from these reactants to these products.", "notes": ["HCl* has no energy, as it relaxed to Cl* + H*."], "run_times": ["a search for a fragment's poses with the learned potential PET-MAD (102 atoms): 858 s on 16 vCPUs (AMD EPYC).", "a search for a step's saddles with the learned potential PET-MAD (103 atoms): 950 s on 16 vCPUs (Intel Xeon)."]}